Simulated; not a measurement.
{"material": "amorphous SiO₂/largely crystalline HfO₂ with an oxide layer of 75% Sr and 25% Pr", "family": "dipole layers between amorphous silica and largely crystalline hafnia", "design": {"dopant": "Sr", "codopant": "Pr", "share": 25}, "added_cations_1e14_per_cm2": {"Pr": 1.81, "Sr": 5.44}, "method": "Learned potentials made this structure. NEP89 quenched the two films, and PET-MAD relaxed them, and then, with every mass set to 25 u, melted the middle of the stack at 5000 K, held it at 3200 K for 4.5 ps, cooled it to 1400 K in 9 ps and then to 100 K, and relaxed it. r²SCAN in our DFT code at 500 eV (PAW, Γ point, dipole correction) then relaxed it for up to 12 steps, towards 0.12 eV/Å. Atoms tagged 0 stayed where the potentials put them, and those tagged 2 moved as one body. The undoped stacks' and crystalline oxides' values were calculated beforehand in our DFT code, with the same PAW files. A threshold shift is the vacuum step of a blank, which is the same stack with a layer of HfO₂, less this stack's. The learned potential is poor for open 4f shells, so it melted La in place of Pr, and only the DFT relaxation tells the two apart. There Pr is trivalent, with its 4f electrons held in the core, so their levels are left out of the gap.", "check_against_measurements": "This method missed its check: for six elements, differences between mean shifts were 0.32 V off, where 0.25 was allowed and predicting no change gives 0.44. That supports a large change's direction, and not its size. The other quantities are unchecked. No measured shift was compared for Pr. Measured with Sr alone, in other stacks: the most negative of five caps of unknown dose (Kirsch et al., Applied Physics Letters, 2008), whose shifts were 0.25 to 0.6 V in size (Sivasubramani et al., VLSI Symposium 2007).", "limits": "There is no silicon channel, gate metal or fixed charge, and the layer was put at the interface by hand. The potentials have no explicit long-range electrostatics. PET-MAD's energies favour large dipoles more than r²SCAN's do, so it probably exaggerates differences between layers. The slab's free faces can set its gap. The melt's height is fixed by an assumed volume for each oxide, which the added thickness mostly repeats.", "note": "This is one small glass. Its step scatters from glass to glass by 0.6 to 1.2 V, depending on the layer, so only the mean of many is a prediction. A state's shares are as our DFT code divides it among the atoms, and another division would give other shares.", "caution": "Some of these results are doubtful; see the notes after them.", "zero_of_the_shifts": "The blank only adds HfO₂ to HfO₂, which should shift nothing, yet its vacuum step lies 0.26 ± 0.05 V from that of the stack with no layer, for an unknown cause. So the zero of these shifts is unsure by about that much, and those from the blank were mostly more negative than the measured ones.", "threshold_shift_of_all_cells_V": {"mean": -0.888, "standard_error": 0.077, "cells": 127, "mean_from_the_stack_with_no_layer": -0.621}, "r2SCAN": {"vacuum_step_hafnia_less_silica_eV": -0.699, "slab_gap_eV": 4.071, "highest_filled_state_shares": {"O": 0.95, "Si": 0.03, "Hf": 0.0, "Pr": 0.01, "Sr": 0.01}, "lowest_empty_state_shares": {"O": 0.4, "Si": 0.0, "Hf": 0.6, "Pr": 0.0, "Sr": 0.0}, "threshold_shift_V": -0.92, "largest_force_left_eV_per_angstrom": 0.054, "dopants": {"Pr": {"effective_coordination_number": 5.89, "oxygen_bond_angstrom": 2.439, "share_of_its_oxygens_on_Si": 0.67, "share_of_its_oxygens_on_Hf": 0.5}, "Sr": {"effective_coordination_number": 5.27, "oxygen_bond_angstrom": 2.531, "share_of_its_oxygens_on_Si": 0.81, "share_of_its_oxygens_on_Hf": 0.33}}, "Si_O_Si_bridges": 38, "oxygens_on_one_Si": 20, "O_O_bonds": 0}, "structure_from_the_learned_potentials": {"cell_angstrom": [10.5, 10.5, 29.0], "elements": "O O O O O O Si Si O Si Si O Si Si O O O Si O O O O O Si O Si O O O O O O Si O O Si Si Si O Si O O O O Si O O O Si O O Si Si Si O Si O O O Si O Si O O O Si O O O Si O O O Hf O Hf O O Hf O O O O O Hf Hf O O O O O O Hf O Hf O O O O Hf O O O O O O Hf Hf Hf Hf O O Hf O O O Hf Hf O O O Hf O O O Hf Hf Hf O Hf O O O Hf Hf O O Hf O O O O O Hf O O Pr O O O Sr O Pr Sr Sr Sr O O Sr Sr O", "tags": "01001011010111000000111110000110010111011001010100001110001000111111111121122112221212221211211211112221111212112222212221212222212112111211211111111111111111111", "positions_angstrom": [[6.141, 8.973, 7.304], [2.119, 5.561, 10.33], [9.391, 1.949, 9.064], [10.166, 5.298, 6.258], [0.968, 7.882, 9.925], [6.963, 2.756, 8.417], [8.343, 3.188, 9.2], [3.542, 8.912, 13.412], [1.742, 6.793, 5.486], [4.687, 8.673, 10.426], [8.683, 5.002, 6.864], [7.454, 0.921, 11.341], [8.491, 5.342, 11.064], [6.601, 0.362, 10.112], [5.403, 3.307, 6.459], [3.148, 7.397, 7.663], [1.824, 9.548, 7.987], [3.17, 6.574, 6.258], [3.683, 3.306, 8.437], [4.172, 9.455, 9.053], [6.114, 9.393, 10.593], [8.388, 5.65, 12.603], [8.528, 6.13, 15.427], [4.426, 2.83, 9.973], [4.842, 7.019, 10.371], [0.199, 6.823, 6.008], [8.494, 9.266, 6.58], [4.538, 7.1, 5.53], [6.724, 8.22, 5.009], [3.261, 2.569, 11.004], [1.512, 1.656, 14.579], [7.877, 6.436, 6.643], [0.592, 8.653, 8.574], [0.258, 3.908, 15.159], [10.077, 9.801, 9.058], [10.236, 0.708, 9.821], [0.927, 6.515, 10.82], [4.679, 0.241, 15.591], [7.638, 0.006, 8.818], [8.453, 7.0, 16.749], [2.873, 3.764, 14.148], [3.407, 5.007, 6.51], [8.854, 4.558, 8.438], [1.096, 6.757, 12.386], [5.357, 8.448, 5.947], [9.955, 5.8, 10.477], [4.016, 9.436, 6.289], [5.384, 1.473, 9.869], [8.147, 7.855, 5.798], [7.968, 3.675, 6.179], [6.979, 1.038, 6.471], [7.304, 10.127, 7.292], [4.156, 3.515, 15.196], [5.674, 5.679, 9.882], [9.919, 0.584, 11.441], [4.506, 4.257, 7.425], [0.11, 7.644, 7.41], [5.345, 5.358, 8.339], [8.539, 1.688, 13.623], [3.329, 9.028, 7.738], [9.567, 7.525, 5.03], [6.842, 2.643, 6.807], [8.32, 3.705, 10.724], [8.628, 9.63, 13.234], [3.787, 9.033, 11.723], [8.593, 0.557, 12.486], [5.161, 4.252, 10.556], [3.954, 7.451, 13.93], [7.221, 5.98, 10.205], [1.266, 3.225, 14.105], [1.258, 1.154, 9.884], [2.057, 9.498, 13.54], [10.338, 3.587, 23.989], [3.311, 9.288, 18.777], [4.841, 8.062, 18.165], [10.337, 10.278, 22.464], [5.087, 9.159, 22.177], [6.799, 0.017, 20.308], [5.08, 6.718, 19.826], [5.086, 6.437, 21.977], [5.088, 3.908, 22.167], [6.835, 3.588, 23.987], [3.648, 4.328, 16.493], [8.587, 9.163, 22.171], [5.082, 1.488, 19.904], [6.837, 5.026, 22.458], [10.339, 6.394, 23.929], [10.335, 1.144, 23.941], [7.066, 2.513, 19.888], [1.586, 9.158, 22.172], [10.293, 5.378, 20.323], [3.419, 5.294, 20.257], [1.586, 7.685, 23.561], [3.211, 2.59, 19.986], [3.375, 4.073, 18.495], [8.588, 3.913, 22.175], [8.471, 10.262, 18.293], [1.687, 5.297, 18.331], [3.324, 7.805, 20.179], [6.556, 9.336, 18.287], [5.094, 1.187, 21.98], [8.587, 6.44, 21.975], [3.334, 8.834, 23.991], [4.974, 0.083, 18.54], [1.686, 0.116, 18.452], [10.147, 7.868, 19.705], [6.776, 4.007, 18.558], [1.587, 2.439, 23.566], [8.621, 6.627, 19.963], [5.086, 7.687, 23.564], [5.196, 5.41, 18.291], [5.119, 2.87, 18.368], [10.339, 5.024, 22.458], [3.337, 6.391, 23.933], [1.591, 6.435, 21.975], [10.335, 8.835, 23.988], [3.337, 10.272, 22.463], [10.487, 9.322, 18.243], [6.836, 6.394, 23.932], [6.837, 8.836, 23.99], [8.588, 1.192, 21.98], [1.477, 1.532, 19.857], [1.589, 3.906, 22.171], [6.901, 5.267, 20.292], [3.338, 3.585, 23.988], [3.338, 5.024, 22.458], [8.586, 7.69, 23.56], [5.088, 2.44, 23.562], [3.339, 1.143, 23.932], [8.593, 1.134, 19.866], [1.583, 1.186, 21.983], [7.117, 7.922, 16.832], [10.354, 0.015, 20.292], [6.837, 10.278, 22.465], [1.826, 0.99, 16.442], [6.096, 10.391, 16.262], [6.922, 7.835, 19.7], [8.587, 2.44, 23.566], [3.315, 0.071, 20.397], [10.173, 2.419, 19.405], [6.841, 1.145, 23.94], [8.052, 3.358, 17.216], [3.382, 10.17, 16.476], [1.527, 6.65, 19.786], [0.107, 0.098, 16.545], [0.944, 3.134, 12.535], [10.304, 4.056, 17.503], [9.697, 8.04, 16.851], [1.686, 8.116, 18.266], [8.462, 5.92, 18.045], [8.41, 0.129, 15.514], [4.546, 10.074, 14.099], [1.923, 0.907, 12.171], [5.022, 6.585, 15.99], [9.75, 7.483, 13.672], [3.33, 5.519, 12.444], [5.455, 4.256, 14.627], [1.861, 2.571, 17.732], [7.984, 3.983, 14.338], [1.205, 3.54, 9.793], [4.275, 1.868, 15.478]]}, "structure_after_r2SCAN": {"cell_angstrom": [10.5, 10.5, 29.0], "elements": "O O O O O O Si Si O Si Si O Si Si O O O Si O O O O O Si O Si O O O O O O Si O O Si Si Si O Si O O O O Si O O O Si O O Si Si Si O Si O O O Si O Si O O O Si O O O Si O O O Hf O Hf O O Hf O O O O O Hf Hf O O O O O O Hf O Hf O O O O Hf O O O O O O Hf Hf Hf Hf O O Hf O O O Hf Hf O O O Hf O O O Hf Hf Hf O Hf O O O Hf Hf O O Hf O O O O O Hf O O Pr O O O Sr O Pr Sr Sr Sr O O Sr Sr O", "tags": "01001011010111000000111110000110010111011001010100001110001000111111111121122112221212221211211211112221111212112222212221212222212112111211211111111111111111111", "positions_angstrom": [[6.141, 8.973, 7.304], [2.14, 5.583, 10.268], [9.391, 1.949, 9.064], [10.166, 5.298, 6.258], [0.985, 7.897, 9.919], [6.963, 2.756, 8.417], [8.344, 3.186, 9.202], [3.373, 9.005, 13.292], [1.742, 6.793, 5.486], [4.675, 8.689, 10.42], [8.683, 5.002, 6.864], [7.456, 1.006, 11.257], [8.513, 5.373, 10.999], [6.577, 0.386, 10.087], [5.403, 3.307, 6.459], [3.148, 7.397, 7.663], [1.824, 9.548, 7.987], [3.17, 6.574, 6.258], [3.683, 3.306, 8.437], [4.172, 9.455, 9.053], [6.084, 9.439, 10.627], [8.396, 5.717, 12.523], [8.12, 6.307, 15.176], [4.418, 2.85, 9.97], [4.868, 7.038, 10.373], [0.199, 6.823, 6.008], [8.494, 9.266, 6.58], [4.538, 7.1, 5.53], [6.724, 8.22, 5.009], [3.263, 2.603, 11.012], [1.236, 1.822, 14.354], [7.877, 6.436, 6.643], [0.592, 8.653, 8.574], [-0.023, 4.089, 14.896], [10.077, 9.801, 9.058], [10.248, 0.717, 9.797], [0.944, 6.515, 10.786], [4.452, 0.421, 15.365], [7.638, 0.006, 8.818], [8.238, 7.179, 16.491], [2.584, 3.916, 13.936], [3.407, 5.007, 6.51], [8.854, 4.558, 8.438], [1.105, 6.749, 12.349], [5.357, 8.448, 5.947], [9.976, 5.812, 10.405], [4.016, 9.436, 6.289], [5.354, 1.483, 9.829], [8.147, 7.855, 5.798], [7.968, 3.675, 6.179], [6.979, 1.038, 6.471], [7.304, 10.127, 7.292], [3.899, 3.675, 14.926], [5.689, 5.69, 9.871], [9.928, 0.613, 11.413], [4.506, 4.257, 7.425], [0.11, 7.644, 7.41], [5.345, 5.358, 8.339], [8.485, 1.731, 13.547], [3.329, 9.028, 7.738], [9.567, 7.525, 5.03], [6.842, 2.643, 6.807], [8.311, 3.732, 10.712], [8.526, 9.658, 13.1], [3.671, 9.043, 11.628], [8.571, 0.608, 12.408], [5.176, 4.266, 10.549], [3.841, 7.59, 13.864], [7.238, 6.002, 10.142], [0.986, 3.385, 13.85], [1.267, 1.168, 9.832], [1.874, 9.551, 13.413], [10.096, 3.764, 23.711], [3.077, 9.442, 18.507], [4.63, 8.233, 17.91], [10.094, 10.455, 22.185], [4.845, 9.337, 21.898], [6.567, 0.177, 20.028], [4.845, 6.885, 19.554], [4.844, 6.615, 21.699], [4.845, 4.085, 21.889], [6.593, 3.766, 23.708], [3.478, 4.506, 16.235], [8.344, 9.34, 21.892], [4.824, 1.667, 19.636], [6.594, 5.204, 22.179], [10.097, 6.571, 23.65], [10.092, 1.322, 23.662], [6.828, 2.662, 19.62], [1.344, 9.335, 21.894], [10.058, 5.548, 20.047], [3.176, 5.465, 19.97], [1.344, 7.863, 23.282], [2.955, 2.766, 19.704], [3.125, 4.245, 18.213], [8.345, 4.09, 21.896], [8.256, 10.416, 18.032], [1.436, 5.468, 18.05], [3.087, 7.974, 19.909], [6.322, 9.527, 18.087], [4.852, 1.364, 21.701], [8.344, 6.617, 21.696], [3.092, 9.011, 23.712], [4.72, 0.261, 18.294], [1.453, 0.278, 18.182], [9.899, 8.041, 19.416], [6.53, 4.153, 18.306], [1.344, 2.616, 23.287], [8.384, 6.8, 19.693], [4.844, 7.864, 23.285], [4.984, 5.578, 18.03], [4.872, 3.039, 18.111], [10.097, 5.202, 22.179], [3.095, 6.568, 23.654], [1.349, 6.612, 21.696], [10.093, 9.012, 23.709], [3.094, 10.449, 22.184], [10.268, 9.477, 17.957], [6.594, 6.572, 23.653], [6.595, 9.013, 23.711], [8.346, 1.37, 21.701], [1.243, 1.687, 19.589], [1.346, 4.083, 21.892], [6.677, 5.426, 20.019], [3.096, 3.762, 23.709], [3.096, 5.201, 22.179], [8.344, 7.867, 23.281], [4.846, 2.618, 23.283], [3.097, 1.32, 23.654], [8.366, 1.297, 19.589], [1.341, 1.363, 21.704], [6.958, 8.164, 16.646], [10.121, 0.19, 20.022], [6.595, 10.455, 22.186], [1.595, 1.137, 16.191], [5.859, 10.592, 16.048], [6.688, 7.997, 19.464], [8.345, 2.617, 23.288], [3.052, 0.248, 20.123], [9.928, 2.573, 19.096], [6.599, 1.322, 23.661], [7.795, 3.555, 16.944], [3.159, 10.329, 16.23], [1.284, 6.812, 19.506], [-0.114, 0.24, 16.28], [0.724, 3.235, 12.276], [10.078, 4.197, 17.256], [9.525, 8.177, 16.507], [1.452, 8.274, 17.996], [8.308, 6.102, 17.774], [8.173, 0.096, 15.33], [4.332, 10.27, 13.864], [1.864, 1.012, 12.112], [5.009, 6.698, 15.746], [9.734, 7.549, 13.589], [3.396, 5.635, 12.364], [5.164, 4.399, 14.258], [1.61, 2.749, 17.437], [7.797, 4.04, 14.163], [1.178, 3.571, 9.768], [4.019, 2.037, 15.229]]}, "notes_on_the_results": {"known_limit": "Where our DFT code holds a lanthanide's 4f shell in the core, it uses pslibrary's PAW files with an added f projector. That projector was set by agreement with VASP, so a repeat in VASP isn't wholly independent. "}, "run_times": ["melt and quench of 2 cells with the learned potential PET-MAD, 64 runs (161 atoms): 2,069 to 5,123 s each on 4 vCPUs (AMD EPYC, Intel Xeon).", "r²SCAN relaxation in our DFT code, 127 runs (161 atoms): 134 to 1,292 s each on 16 vCPUs (AMD EPYC, Intel Xeon).", "HSE06 single point in our DFT code, 4 runs (161 atoms): 418 to 782 s each on 16 vCPUs (AMD EPYC, Intel Xeon)."]}